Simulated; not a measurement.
{"formula": "C8H22I6N2", "space_group": "P-1", "property": "Bader charges", "method": {"name": "r²SCAN+rVV10, with Bader's analysis of the density", "program": "our DFT code", "known_error": "In our tests on over 100 crystals, our DFT code's and VASP's mean charges of an element differed by 0.01 e in the median, and by about 0.3 e at most, in perchlorates, where our DFT code's match a calculation with all the electrons."}, "notes": ["Sites are numbered by element in the order of the structure's list, and are given only where an element's atoms differ by 0.05 e or more.", "A Bader charge is not an oxidation state: in a salt it's usually smaller, and in an alloy it also counts how the atoms share the space.", "Our own script averages the atoms' charges, and gives any maximum of the density on a bond between two like atoms of a non-metal or metalloid to those atoms.", "The values leave out spin–orbit coupling.", "The remaining notes are on the crystal's structure and ground state.", "With spin–orbit coupling a gap in r²SCAN+rVV10 is usually too narrow, so it needn't be nearer the real one than the gap without."], "caution": "The crystal's structure or ground state is in some doubt; see the notes after the results.", "structure": {"cell": {"a": 6.18, "b": 7.014, "c": 12.406, "alpha": 76.51, "beta": 77.55, "gamma": 83.29}, "sites": [["C", "2i", 0.0006, 0.0571, 0.4398], ["C", "2i", 0.1993, 0.8483, 0.7231], ["C", "2i", 0.2106, 0.9581, 0.6011], ["C", "2i", 0.4063, 0.8606, 0.7668], ["H", "2i", 0.0234, 0.2123, 0.434], ["H", "2i", 0.0552, 0.9079, 0.777], ["H", "2i", 0.1437, 0.0017, 0.3833], ["H", "2i", 0.174, 0.6935, 0.7302], ["H", "2i", 0.2369, 0.1132, 0.5932], ["H", "2i", 0.2443, 0.8088, 0.9362], ["H", "2i", 0.3496, 0.6046, 0.894], ["H", "2i", 0.3538, 0.8976, 0.5471], ["H", "2i", 0.4349, 1.0115, 0.7662], ["H", "2i", 0.4465, 0.2061, 0.2806], ["H", "2i", 0.5162, 0.7516, 0.9215], ["N", "2i", 0.3794, 0.7493, 0.8871], ["I", "2i", 0.121, 0.6512, 0.2194], ["I", "2i", 0.198, 0.2434, 0.9536], ["I", "2i", 0.4018, 0.5751, 0.379]], "relaxed_in": "r²SCAN+rVV10", "starting_structure": "a measured one from the Crystallography Open Database"}, "values": {"mean_charges_e": {"C": 0.08, "H": 0.14, "N": -1.11, "I": -0.24}, "charges_of_unlike_sites_e": {"C1": 0.03, "C2": 0.02, "C3": 0.02, "C4": 0.26, "H1": 0.0, "H2": 0.01, "H3": -0.02, "H4": 0.02, "H5": 0.0, "H6": 0.46, "H7": 0.46, "H8": 0.0, "H9": 0.07, "H10": 0.06, "H11": 0.45, "I1": -0.04, "I2": -0.52, "I3": -0.18}, "mean_basin_volumes_Å3": {"C": 8.3, "H": 5.9, "N": 13.3, "I": 47.5}}, "ground_state": {"method": "r²SCAN+rVV10", "program": "our DFT code", "energy_above_hull_meV_per_atom": 42, "magnetic_order": "none"}, "notes_on_the_results": {"notes": ["The remaining notes are on the crystal's structure and ground state.", "In our tests on crystals of molecules, so narrow a gap in r²SCAN+rVV10 was typically 25 to 40% narrower than HSE06's, which may itself be too narrow."]}, "run_times": {"this_property": ["Our DFT code, r²SCAN+rVV10 single point with Bader charges (38 atoms, 90 k-points): 32 s on 16 vCPUs (AMD EPYC)."]}}